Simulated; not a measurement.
{"what": "The passage of one Ti atom through graphene with a single C vacancy, at 4% biaxial tension.", "series": ["Metals through graphene with a single C vacancy, at 4% biaxial tension (the metal changes)", "Ti through graphene with a single C vacancy, under biaxial tension (the strain changes)"], "method": "Plane-wave PAW DFT in our DFT code, with a smooth cutoff about 390 eV, Gaussian smearing of 0.05 eV, a dipole correction and a search for lower electronic states at each minimum and top. Structures, and every value that names no other method, are from r²SCAN+rVV10 on a shifted 2×2 k-mesh, at its own lattice constant. The values of HSE06+rVV10, rev-vdW-DF2, RPBE are single points at those structures, and not their own minima or saddles. HSE06's rVV10 has our DFT code's own fitted damping. RPBE has no dispersion. Each value under energies includes the change that r²SCAN+rVV10 gave on a shifted 4×4 k-mesh. The periodic cell is neutral, with one guest, and the sheet free-standing, with no substrate, metal film or field. Energies are static, with no zero-point or thermal terms, and with collinear spin and no spin–orbit coupling.", "search": "The learned potential PET-MAD-S 1.6 proposed the structures: it dropped the atom on up to ten spots of each face (or of one, where they're alike) and put it at 16 random places in the sheet, all within 2.3 Å of the defect's middle, and relaxed 8 ways through, of which 1 had its minima relaxed in DFT. The minima and tops given here were then relaxed in r²SCAN+rVV10, with every atom free and the cell fixed, the tops by a climbing elastic band. The atom was also dropped into the widest channel in r²SCAN+rVV10 itself. The path is the lowest over all those hops, which may be joined through copies by symmetry. Hops that looked far lower than the highest weren't climbed. No path was tried on which the atom stays behind in place of one of the sheet's, so a lower route may exist.", "lab_check": "The barriers are unchecked, as we found no measured one for a metal's passage through a known opening. Against related measurements, mostly on supported sheets or bulk crystals, r²SCAN+rVV10 missed two of our marks. Taking a top under the free atom's energy plus 0.3 eV as passable, it gave 4 of 5 reported outcomes (3 of them inferred with DFT's help), but not the only one that was blocked, Au at bilayer silica. For K on graphene it gave a binding 46% (0.46 eV) stronger, and a height just over 7% lower, than those on graphite, against marks of 25% and 7%. It met our marks on 6 bond lengths in graphene's holes (1.2% off on average; 4 are EXAFS fits of N-doped carbon powders) and on adatoms' sites and magnetism (5 of 6 right, but not Co's site).", "known_errors": "The search can miss a lower path or minimum. A second one, with other random starts and twice the effort, moved 5 of 58 random cases' barriers by over 0.1 eV: one down by 0.4 eV (53%), and four up by 8 to 14%. Another learned potential led DFT to a barrier over 0.1 eV lower in 2 of 27 (by 4 to 5%), and to such a deeper minimum in 1 of 28 (by 7% of its binding). Cells about twice as large moved 10 barriers by 0.05 eV on average (1.5% of their mean, but 45% of the smallest), and their binding energies by up to 7%, though the cases that depend most on the k-mesh weren't among them. In 4 cases VASP, on the same structures, differed by up to 0.02 eV in the barrier (at most 8%) and up to 0.13 eV in the binding energy (29% of that one).", "definitions": "A minimum counts if the guest has pulled none of the sheet's atoms from its place and lies within 3.1 Å of the defect's axis, or else only where no other was found. A landing is the lowest such one that an atom dropped from that side relaxed into, which can lie within the sheet, or at which the proposed paths stopped at over 0.5 Å from the middle on that side, if the way from there has the same top. A barrier is the path's top over that landing, so it leaves out the energy to get away again afterwards. The binding energy is the free atom's and the empty sheet's, less that of the deepest minimum that counts, which needn't lie on the path. A height is over the sheet's middle plane, as that lies about the atom. The solid metal is hcp Ti.", "doubts": ["Some of these results are doubtful; see the notes after them."], "empty_sheet": {"cell": "C71", "unstrained_lattice_constant_A": 2.455, "faces_are_alike": true, "widest_straight_channel_radius_to_the_nuclei_A": 1.65, "buckling_A": 0.0, "cell_moment_muB": {"r²SCAN+rVV10": 2.0, "HSE06+rVV10": 2.0, "rev-vdW-DF2": 2.0, "RPBE": 2.0}, "work_function_of_the_upper_face_eV": 4.64, "about": "This is the lowest form that was found from starts near the plain cut. One whose atoms have hopped to other sites could be lower.", "largest_move_as_the_opening_relaxed_A": 0.21}, "free_atom_moment_muB": {"r²SCAN+rVV10": 4.0, "HSE06+rVV10": 2.0, "rev-vdW-DF2": 3.47, "RPBE": 3.67}, "outcome": "In r²SCAN+rVV10 the opening holds the atom 6.6 eV more tightly than the perfect sheet does, so getting away costs more than passing.", "energies": {"barrier_from_above_eV": {"r²SCAN+rVV10": 2.78, "HSE06+rVV10": 2.65, "rev-vdW-DF2": 2.92, "RPBE": 2.95}, "binding_energy_eV": {"r²SCAN+rVV10": 8.58, "HSE06+rVV10": 8.69, "rev-vdW-DF2": 9.23, "RPBE": 8.43}, "top_over_the_free_atom_eV": {"r²SCAN+rVV10": -5.8, "HSE06+rVV10": -6.04, "rev-vdW-DF2": -6.31, "RPBE": -5.47}, "deepest_minimum_over_the_solid_metal_eV": {"r²SCAN+rVV10": -3.71}, "top_over_the_solid_metal_eV": {"r²SCAN+rVV10": -0.93}, "deepest_minimum_over_an_adatom_on_the_perfect_sheet_eV": {"r²SCAN+rVV10": -6.63, "HSE06+rVV10": -6.83, "rev-vdW-DF2": -7.05, "RPBE": -6.84}, "top_over_an_adatom_on_the_perfect_sheet_eV": {"r²SCAN+rVV10": -3.85, "HSE06+rVV10": -4.19, "rev-vdW-DF2": -4.13, "RPBE": -3.88}}, "agreement": {"barrier_from_above": "The 4 functionals span 0.30 eV (11% of r²SCAN+rVV10's value), and agree on the sign.", "binding_energy": "The 4 functionals span 0.80 eV (9% of r²SCAN+rVV10's value), and agree on the sign.", "top_over_the_free_atom": "The 4 functionals span 0.84 eV (14% of r²SCAN+rVV10's value), and agree on the sign."}, "rates": {"about": "log₁₀ of the passages a second of an atom at the upper landing, by Arrhenius's law with an assumed, and not calculated, attempt frequency of 10¹³ per second. It leaves out getting away on the far side, and the atom's leaving by easier ways.", "at_100_C": {"r²SCAN+rVV10": -24.5, "HSE06+rVV10": -22.8, "rev-vdW-DF2": -26.4, "RPBE": -26.8, "spread_in_decades": 4.1}, "at_400_C": {"r²SCAN+rVV10": -7.8, "HSE06+rVV10": -6.8, "rev-vdW-DF2": -8.9, "RPBE": -9.1, "spread_in_decades": 2.2}}, "landing_from_above": {"height_A": 1.07, "nearest_neighbours_A": {"C": [1.94, 1.94, 1.94]}, "guest_hirshfeld_moment_muB": 0.0, "guest_bader_charge_e": 1.63, "largest_move_of_a_sheet_atom_A": 0.12, "cell_moment_muB": {"r²SCAN+rVV10": 0.0, "HSE06+rVV10": 0.0, "rev-vdW-DF2": 0.0, "RPBE": 0.0}, "work_function_of_the_upper_face_eV": 3.98}, "top_of_the_path": {"height_A": 0.0, "nearest_neighbours_A": {"C": [1.84, 1.85, 1.85]}, "guest_hirshfeld_moment_muB": 0.0, "guest_bader_charge_e": 1.78, "largest_move_of_a_sheet_atom_A": 0.36, "cell_moment_muB": {"r²SCAN+rVV10": 0.0, "HSE06+rVV10": 0.0, "rev-vdW-DF2": 0.0, "RPBE": 0.0}, "work_function_of_the_upper_face_eV": 4.43, "energy_of_bending_the_sheet_alone_eV": 1.12}, "path": {"about": "From above to below, in r²SCAN+rVV10, without the finer mesh. Energies count from the landing from above, and the images' include the smearing's entropy.", "steps": [{"minimum_eV": 0.0, "height_A": 1.07, "nearest_neighbours_A": {"C": [1.94, 1.94, 1.94]}}, {"hop": "climbed", "top_eV": 2.79, "images_height_A": [1.07, 0.79, 0.0, -0.79, -1.07], "images_eV": [0.0, 0.43, 2.79, 0.43, 0.0], "images_cell_moment_muB": [0, 0, 0, 0, 0]}, {"minimum_eV": 0.0, "height_A": -1.07, "nearest_neighbours_A": {"C": [1.94, 1.94, 1.94]}}], "crosses_this_far_from_the_axis_A": 0.0}, "structures": {"about": "Cartesian positions in Å, from r²SCAN+rVV10, of the guest and of 24 of the sheet's atoms about its way.", "cell": [[15.318, 0.0, 0.0], [-7.659, 13.265, 0.0], [0.0, 0.0, 14.0]], "empty": ["C 1.42 -0.82 0.00", "C -1.27 2.25 0.00", "C 0.03 1.68 0.00", "C -1.28 3.72 0.00", "C 1.29 -2.23 0.00", "C 2.57 -2.97 0.00", "C 2.57 0.00 0.00", "C 3.85 -0.74 0.00", "C 1.30 2.27 0.00", "C 2.57 1.50 0.00", "C 0.00 4.45 0.00", "C 1.30 3.74 0.00", "C 3.84 -2.22 0.00", "C 3.83 2.22 0.00", "C -3.86 -0.76 0.00", "C -3.85 -2.23 0.00", "C -2.59 -2.99 0.00", "C -2.58 -0.03 0.00", "C -1.44 -0.87 0.00", "C -3.82 2.20 0.00", "C -2.55 1.47 0.00", "C 0.00 -4.43 0.00", "C -1.32 -2.26 0.00", "C -0.01 -2.98 0.00"], "landing_from_above": ["Ti 0.00 0.00 1.12", "C 1.43 -0.82 0.11", "C -1.30 2.28 0.03", "C 0.00 1.65 0.11", "C -1.30 3.73 -0.01", "C 1.32 -2.26 0.03", "C 2.59 -2.99 -0.01", "C 2.62 -0.02 0.03", "C 3.88 -0.74 -0.01", "C 1.29 2.28 0.03", "C 2.57 1.49 0.03", "C 0.00 4.45 -0.01", "C 1.30 3.73 -0.01", "C 3.86 -2.23 -0.01", "C 3.84 2.22 0.01", "C -3.88 -0.74 -0.01", "C -3.86 -2.23 -0.01", "C -2.59 -2.99 -0.01", "C -2.62 -0.02 0.03", "C -1.43 -0.82 0.10", "C -3.84 2.22 0.01", "C -2.58 1.49 0.03", "C 0.00 -4.43 0.00", "C -1.32 -2.26 0.03", "C 0.00 -2.97 0.03"], "top_of_the_path": ["Ti -0.01 0.01 0.00", "C 1.58 -0.91 0.02", "C -1.32 2.35 0.10", "C -0.01 1.83 0.32", "C -1.32 3.78 0.02", "C 1.38 -2.31 -0.05", "C 2.62 -3.03 -0.02", "C 2.69 -0.04 0.06", "C 3.94 -0.75 0.02", "C 1.31 2.34 0.16", "C 2.59 1.50 0.11", "C 0.00 4.48 0.03", "C 1.31 3.78 0.05", "C 3.89 -2.24 0.00", "C 3.84 2.22 0.05", "C -3.93 -0.75 -0.02", "C -3.88 -2.24 -0.03", "C -2.62 -3.02 -0.05", "C -2.69 -0.03 -0.11", "C -1.59 -0.90 -0.33", "C -3.85 2.22 0.00", "C -2.60 1.50 0.00", "C 0.00 -4.44 -0.05", "C -1.37 -2.30 -0.16", "C 0.00 -2.99 -0.10"]}, "notes_on_the_results": {"doubts": ["The program couldn't confirm that the top is a first-order saddle."]}, "run_times": ["relaxation with r²SCAN+rVV10 in our DFT code (2 atoms): 4 s on 8 vCPUs (AMD EPYC).", "starting structures, relaxed by the learned potential PET-MAD-S 1.6 (71 atoms): 55 s on 4 vCPUs (AMD EPYC).", "r²SCAN+rVV10 relaxations in our DFT code, with searches for lower electronic states, 17 runs (71 to 72 atoms): 135 to 670 s each on 16 vCPUs (AMD EPYC, Intel Xeon).", "a search for resting places and paths, by the learned potential PET-MAD-S 1.6 (72 atoms): 234 s on 8 vCPUs (AMD EPYC).", "r²SCAN+rVV10 climbing elastic band in our DFT code, with a search for lower electronic states at its top (72 atoms): 463 s on 16 vCPUs (Intel Xeon).", "single points in our DFT code, with searches for lower electronic states, by r²SCAN+rVV10, rev-vdW-DF2, RPBE, 4 runs (1 to 72 atoms): 382 to 484 s each on 16 vCPUs (AMD EPYC, Intel Xeon).", "HSE06+rVV10 single point in our DFT code, started from r²SCAN+rVV10's, with searches for lower electronic states, 2 runs (72 atoms): 29 to 36 s each on one H100.", "single points in our DFT code, with searches for lower electronic states, by r²SCAN+rVV10 (71 atoms): 185 s on 16 vCPUs (Intel Xeon).", "HSE06+rVV10 single point in our DFT code, started from r²SCAN+rVV10's, with searches for lower electronic states, 2 runs (1 to 71 atoms): 14 to 32 s each on one H200.", "r²SCAN+rVV10 single points of the free atom in our DFT code, from 2 starts of its spin, with searches for lower electronic states (1 atoms): 82 s on 8 vCPUs (AMD EPYC 9755).", "rev-vdW-DF2 single points of the free atom in our DFT code, from 2 starts of its spin, with searches for lower electronic states (1 atoms): 89 s on 8 vCPUs (AMD EPYC 9755).", "RPBE single points of the free atom in our DFT code, from 2 starts of its spin, with searches for lower electronic states (1 atoms): 141 s on 8 vCPUs (AMD EPYC 9755).", "HSE06+rVV10 single points of the free atom in our DFT code, from 2 starts of its spin, with searches for lower electronic states (1 atoms): 354 s on 8 vCPUs (AMD EPYC 9755).", "r²SCAN+rVV10 relaxation of the solid metal in our DFT code (2 atoms): 17 s on 8 vCPUs (AMD EPYC)."]}